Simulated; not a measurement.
{"formula": "CaMg2Ga6", "space_group": "Immm", "property": "relaxed structure and formation energy", "method": {"name": "r²SCAN", "program": "dft", "known_error": "On alloys and other crystals with few anions or none in our tests, it missed measured formation enthalpies by 0.05 eV per atom and volumes by 1.5% on average. Its competing phases and elements may have used any of our builds. Put on one zero, their energies agreed within 0.13 meV per atom in nine of ten, but about one magnetic run in fifty ended in another state."}, "notes": ["A learned potential took the relaxation's first steps, and DFT finished it. No distortion of lower symmetry was looked for, except any that an order of spins or orbitals brings, so the crystal may be unstable against one.", "The hull is built from a list of measured and predicted phases of these elements, in the same method. Most of those were relaxed by a learned potential and then loosely by DFT, which in a few left the potential's cell as it was.", "The states at the Fermi level are averaged over about 0.1 eV.", "A label such as Ga1 counts that element's sites, in the structure's order.", "The formation energy is relative to fcc Ca, hcp Mg and α-Ga.", "Our list of phases has no other structure of this formula, so none was compared."], "values": {"formation_energy_eV_per_atom": -0.286, "energy_above_hull_meV_per_atom": 28, "cohesive_energy_eV_per_atom": 2.79, "band_gap_eV": 0.0, "states_at_fermi_level_per_eV_per_atom": 0.26, "unenhanced_sommerfeld_coefficient_mJ_per_K2_per_mol_of_atoms": 0.6, "density_g_per_cm3": 4.66, "volume_Å3_per_atom": 20.05, "magnetic_order": "none", "dimensions_of_bonding": 3, "is_polar": false, "nearest_neighbours_Å": {"Ga–Ga": 2.52, "Mg–Ga": 2.68, "Ca–Ga": 3.11}, "neighbours": {"Ca": "12 Ga (4 at 3.11 and 8 at 3.39 Å)", "Mg": "10 Ga (2 at 2.68, 4 at 2.83 and 4 at 3.16 Å) and 1 Mg at 2.94 Å", "Ga1": "3 Ga at 2.52 Å, 4 Mg at 2.83 Å and 2 Ca at 3.11 Å", "Ga2": "4 Ga (1 at 2.52, 2 at 2.67 and 1 at 2.71 Å), 3 Mg (1 at 2.68 and 2 at 3.16 Å) and 2 Ca at 3.39 Å"}, "shortest_distances_of_other_pairs_Å": {"Ca–Mg": 3.88}, "lowest_mixture_of_other_formulas": [{"formula": "CaMgGa4", "space_group": "P-6m2", "share_of_atoms": 0.667, "formation_energy_eV_per_atom": -0.396, "structure_is_from": "OQMD"}, {"formula": "MgGa2", "space_group": "P6_3/mmc", "share_of_atoms": 0.333, "formation_energy_eV_per_atom": -0.149, "structure_is_from": "the Materials Project"}], "energy_above_that_mixture_meV_per_atom": 28}, "structure": {"cell": {"a": 4.117, "b": 7.174, "c": 12.222}, "sites": [["Ca", "2a", 0, 0, 0], ["Mg", "4j", 0.5, 0, 0.3797], ["Ga", "4h", 0, 0.1756, 0.5], ["Ga", "8l", 0, 0.3111, 0.3096]], "relaxed_in": "r²SCAN", "before_relaxation": {"source": "a calculated one from the Alexandria database", "space_group": "Immm", "cell": {"a": 4.135, "b": 7.254, "c": 12.464}, "sites": [["Ca", "2a", 0, 0, 0], ["Mg", "4j", 0.5, 0, 0.3801], ["Ga", "4h", 0, 0.1769, 0.5], ["Ga", "8l", 0, 0.3111, 0.3096]]}}, "notes_on_the_results": {"notes": ["No moments survive from a start with parallel spins."]}, "run_times": {"relaxation_and_ground_state": ["The learned potential PET-MAD, first guess at the structure, which DFT may not use (9 atoms): 16 s on 4 vCPUs (AMD EPYC).", "r²SCAN single point, 4 runs (9 atoms): from 9 s (48 k-points, spin-polarised) to 22 s (480 k-points) on 4 vCPUs (AMD EPYC), summing to 57 s.", "r²SCAN relaxation, 2 runs (9 atoms): 10 s (243 k-points, 5 steps) and 11 s (480 k-points, 4 steps) on 16 vCPUs (AMD EPYC).", "r²SCAN single point with band energies (9 atoms, 240 k-points, bands at 192 k-points): 9 s on 16 vCPUs (AMD EPYC).", "Together these used 13 vCPU-minutes."]}}